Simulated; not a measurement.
{"property": "adsorption energy", "adsorbate": "BF3", "adsorbate_name": "boron trifluoride", "adsorbate_formula": "BF3", "surface": "a free monolayer of WS₂", "series": ["Adsorption of the compounds MF3 on a free monolayer of WS₂, changing the central atom M", "Adsorption of BF3 on layered materials, changing the material"], "definition": "The energy of the slab with one adsorbate, less those of the relaxed clean slab and the free adsorbate, so that a negative one means binding. It has no zero-point, thermal or spin–orbit term.", "method": "Plane-wave PAW DFT, with a dipole correction and Gaussian smearing of 0.01 eV, extrapolated to none. r²SCAN+rVV10 relaxed the slabs at a cutoff of 570 eV with a shifted 2×2 mesh. rev-vdW-DF2, RPBE-D3, HSE06-D3 and ωB97M-V are self-consistent single points on those structures, at 510 eV (570 for ωB97M-V). D3 is the dftd3 library's, with zero damping for RPBE and Becke–Johnson damping for HSE06. The free adsorbate is in a box, at Γ. The DFT code's cutoffs are the middle of a smooth edge, and its single points have its search for lower electronic states. The slab's runs have no spin, and that with the adsorbate was tested for a magnetic state.", "slab": "The sheet has the bulk crystal's lattice, and one atom is held so that it can't drift. Its cell has 32 S and 16 W, and one adsorbate on one side, which is 0.72 per nm².", "search": "The learned potential PET-MAD with D3 and another learned potential proposed poses from 208 starts and 48 further moves. DFT took a few steps in 10 trials, and went on to relax 4. The search was for the whole molecule, and didn't look for its reactions, whose products may lie much lower. Starts were put in contact, so a barrier may lie between the gas and a structure here.", "known_errors": "Against 9 measured energies of hydrocarbons, N₂ and CO on graphite or graphene, r²SCAN+rVV10 passed our check. It missed them by 0.01 eV on average (3% of their mean), and changes between like cases by 0.02 eV (7%). The other methods' errors in the energies were 6% in rev-vdW-DF2 and 6% in RPBE-D3. None of those adsorbates had B or F, so this case counts as unchecked. In 76 adsorptions of molecules on silicon and, less often, its oxide and nitride, mostly weak ones, the mean differences from our values corrected to CCSD(T) were 8% (0.05 eV) for r²SCAN+rVV10, 10% for rev-vdW-DF2, 12% for ωB97M-V, 15% for RPBE-D3 and 17% for HSE06-D3. In 70 random cases, two searches that were at least as thorough as this one differed by over 0.05 eV in five (by up to 1.2 eV, or about 50%), and in a sixth only one of them found a minimum with the molecule whole. So a lower structure is missed in a few per cent or more. In 25 cases, 1.3 to 2 times the area moved the energy by 0.02 eV on average (1%), and 0.19 at most. In 27 cases on nine crystalline faces, a slab half as thick again moved it by 0.01 eV on average (1%) and 0.08 at most, but on rutile TiO₂(110) the thickness moved it by up to 0.3 eV (12%).", "adsorption_energy_eV": {"r²SCAN+rVV10": -0.26, "rev-vdW-DF2": -0.21, "RPBE-D3": -0.2, "HSE06-D3": -0.27, "ωB97M-V": -0.26}, "agreement": "The 5 functionals agree on the sign. They span 0.07 eV, or 27% of r²SCAN+rVV10's value.", "in_r²SCAN+rVV10": {"geometry": {"about": "A bond here is a distance within 0.4 Å of the sum of two covalent radii, or 0.3 Å with H.", "binding": "No atom of it is within bonding distance of the surface, and it has no ordinary hydrogen bond.", "pair_that_comes_nearest_to_a_bond_ang": {"adsorbate B to surface S": 2.93}, "height_of_its_lowest_B_over_the_outermost_S_ang": 2.91, "its_most_changed_bonds_free_and_adsorbed_ang": {"B–F": [[1.311, 1.315], [1.311, 1.315], [1.311, 1.315]]}, "largest_move_in_the_slab_but_for_H_ang": {"S": 0.02}, "shortest_distance_to_its_periodic_images_ang": 10.41}, "parts_of_the_energy_eV": {"straining_the_slab": 0.0, "straining_the_adsorbate": 0.01, "joining_the_two_in_those_shapes": -0.27}, "rVV10's_term_within_the_whole_eV": -0.15, "bader_charges_e": {"net_on_the_adsorbate's_atoms": -0.04}, "dipole_of_the_free_adsorbate_debye": 0.0, "shift_of_the_vacuum_level_on_adsorption_eV": 0.07, "vibrations": {"about": "Harmonic and unscaled. The slab is fixed. Modes against the surface are rough, and those under 100 cm⁻¹ aren't listed.", "free_per_cm": [1465, 1461, 886, 684, 477, 476], "adsorbed_per_cm": [1438, 1437, 873, 627, 471, 471], "change_of_zero_point_energy_on_adsorption_eV": 0.01}, "structure": {"about": "In Å, from the slab's nearest atom, with z along the outward normal.", "cell_ang": [[12.682, 0.0, 0.0], [-6.341, 10.983, 0.0], [0.0, 0.0, 20.0]], "adsorbate": ["B 0.00 -0.02 2.93", "F 1.15 0.63 2.97", "F -1.13 0.65 2.97", "F -0.01 -1.33 2.96"], "nearest_atoms_of_the_slab": ["S 0.00 0.00 0.00", "S -1.58 -2.75 0.02", "S 1.59 -2.75 0.02", "S 3.17 0.00 0.02", "S -3.17 0.00 0.02", "S -1.58 2.75 0.02", "S 1.58 2.75 0.02", "W 0.00 -1.84 -1.55", "W -1.59 0.92 -1.55", "W 1.59 0.92 -1.55"]}}, "orbital_levels_from_the_vacuum_eV": {"about": "A thin slab's edges differ from a thick crystal's, and may be those of either face. An empty level within 1.2 eV of the vacuum is left out.", "r²SCAN+rVV10": {"clean_slab_over_the_whole_zone": {"highest_filled": -5.95, "lowest_empty": -3.98}, "free_adsorbate": {"highest_filled": -10.54}, "clean_slab_on_the_mesh": {"highest_filled": -6.01, "lowest_empty": -3.9}, "with_the_adsorbate_on_the_mesh": {"highest_filled": -6.07, "lowest_empty": -3.97, "shares_of_those_on_the_adsorbate": [0.0, 0.0]}}, "HSE06": {"clean_slab_over_the_whole_zone": {"highest_filled": -6.12, "lowest_empty": -3.79}, "free_adsorbate": {"highest_filled": -11.84}, "clean_slab_on_the_mesh": {"highest_filled": -6.19, "lowest_empty": -3.69}, "with_the_adsorbate_on_the_mesh": {"highest_filled": -6.26, "lowest_empty": -3.77, "shares_of_those_on_the_adsorbate": [0.0, 0.0]}}}, "runs_below": "They are those on the slab with its adsorbate, and any that ran out of memory. The references' had like inputs, and are left out with their warnings. The first steps were stopped after six on purpose, which the DFT code can call a failure.", "run_times": ["relaxations with a learned potential, and not DFT (52 atoms): 10 s on one shared H100.", "search for poses with the learned potential PET-MAD-S 1.6.0 and D3 (52 atoms): 519 s on 16 vCPUs (Intel Xeon).", "r²SCAN+rVV10 first steps from several poses in the DFT code, 3 runs (52 atoms): 152 to 679 s each on 8 vCPUs (AMD EPYC, Intel Xeon).", "r²SCAN+rVV10 relaxation, 3 runs (52 atoms): 58 to 72 s each on 8 vCPUs (AMD EPYC, Intel Xeon).", "r²SCAN+rVV10 forces at displaced structures, for vibrations, in the DFT code (52 atoms): 705 s on 8 vCPUs (AMD EPYC).", "r²SCAN+rVV10 single point, 2 runs (52 atoms): 284 to 508 s each on 8 vCPUs (Intel Xeon).", "rev-vdW-DF2 and RPBE single points (52 atoms): 41 s on 8 vCPUs (AMD EPYC).", "HSE06 single point (52 atoms): 600 s on 8 vCPUs (AMD EPYC).", "ωB97M-V single point (52 atoms): 2,860 s on 8 vCPUs (Intel Xeon)."]}